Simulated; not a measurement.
{"material": "amorphous SiO₂/largely crystalline HfO₂ with an oxide layer of 75% Nb and 25% Ca", "family": "dipole layers between amorphous silica and largely crystalline hafnia", "design": {"dopant": "Ca", "codopant": "Nb", "share": 75}, "added_cations_1e14_per_cm2": {"Ca": 1.81, "Nb": 5.44}, "method": "Learned potentials made this structure. NEP89 quenched the two films, and PET-MAD relaxed them, and then, with every mass set to 25 u, melted the middle of the stack at 5000 K, held it at 3200 K for 4.5 ps, cooled it to 1400 K in 9 ps and then to 100 K, and relaxed it. r²SCAN at 500 eV (PAW, Γ point, dipole correction) then relaxed it for up to 12 steps, towards 0.12 eV/Å. Atoms tagged 0 stayed where the potentials put them, and those tagged 2 moved as one body. The undoped stacks' and crystalline oxides' values were calculated beforehand in the DFT code, with the same PAW files. A threshold shift is the vacuum step of a blank, which is the same stack with a layer of HfO₂, less this stack's.", "check_against_measurements": "This method missed its check: for six elements, differences between mean shifts were 0.32 V off, where 0.25 was allowed and predicting no change gives 0.44. That supports a large change's direction, and not its size. The other quantities are unchecked. No measured shift was compared for Ca. No measured shift was compared for Nb.", "limits": "There is no silicon channel, gate metal or fixed charge, and the layer was put at the interface by hand. The potentials have no explicit long-range electrostatics. PET-MAD's energies favour large dipoles more than r²SCAN's do, so it probably exaggerates differences between layers. The slab's free faces can set its gap. The melt's height is fixed by an assumed volume for each oxide, which the added thickness mostly repeats.", "note": "This is one small glass. Its step scatters from glass to glass by 0.6 to 1.2 V, depending on the layer, so only the mean of many is a prediction. A state's shares are as the DFT code divides it among the atoms, and another division would give other shares.", "zero_of_the_shifts": "The blank only adds HfO₂ to HfO₂, which should shift nothing, yet its vacuum step lies 0.26 ± 0.05 V from that of the stack with no layer, for an unknown cause. So the zero of these shifts is unsure by about that much, and those from the blank were mostly more negative than the measured ones.", "threshold_shift_of_all_cells_V": {"mean": -0.289, "standard_error": 0.073, "cells": 126, "mean_from_the_stack_with_no_layer": -0.029}, "r2SCAN": {"vacuum_step_hafnia_less_silica_eV": -1.254, "slab_gap_eV": 2.845, "highest_filled_state_shares": {"Si": 0.0, "O": 0.95, "Hf": 0.05, "Nb": 0.0, "Ca": 0.0}, "lowest_empty_state_shares": {"Si": 0.0, "O": 0.3, "Hf": 0.04, "Nb": 0.66, "Ca": 0.0}, "threshold_shift_V": -0.599, "largest_force_left_eV_per_angstrom": 0.745, "dopants": {"Ca": {"effective_coordination_number": 4.93, "oxygen_bond_angstrom": 2.346, "share_of_its_oxygens_on_Si": 0.5, "share_of_its_oxygens_on_Hf": 0.3}, "Nb": {"effective_coordination_number": 5.3, "oxygen_bond_angstrom": 1.971, "share_of_its_oxygens_on_Si": 0.21, "share_of_its_oxygens_on_Hf": 0.68}}, "Si_O_Si_bridges": 43, "oxygens_on_one_Si": 10, "O_O_bonds": 0}, "structure_from_the_learned_potentials": {"cell_angstrom": [10.5, 10.5, 29.0], "elements": "Si Si Si O O O O O Si O O O O O O O O O Si O Si O O O Si O O O O O Si O Si O O Si Si O Si Si Si O O O Si O O O Si O O Si O Si Si O O O O O O O O Si O O O Si Si O Si Si Hf O O Hf Hf O Hf O O O O O O Hf O Hf O Hf Hf O O Hf Hf O O O O Hf O O Hf O O O O Hf Hf Hf O Hf O O O O O Hf O O O O O Hf O Hf Hf O Hf O O O Hf O Hf O O O O O Hf O O O O Nb O O O O O O O O Nb Nb O O O O O Ca Nb Nb Ca O Nb O O", "tags": "1010001100100101101101001010101101011000111101100110110100011001010110001221222122211212222212121222111211211122111121211121212211112222212111211111111111111111111111111", "positions_angstrom": [[5.316, 9.538, 10.29], [5.356, 6.507, 5.622], [5.585, 1.529, 8.925], [4.18, 5.397, 5.461], [1.628, 4.806, 5.389], [1.114, 8.47, 7.556], [4.642, 2.149, 10.085], [1.278, 3.085, 13.998], [8.049, 5.33, 5.834], [6.78, 2.412, 8.286], [9.667, 1.612, 12.866], [6.089, 2.103, 5.77], [2.906, 4.525, 7.685], [3.135, 4.008, 11.817], [0.042, 10.028, 5.757], [8.206, 3.318, 11.148], [7.013, 5.635, 15.426], [6.75, 5.894, 5.028], [3.042, 5.568, 8.959], [5.705, 9.024, 11.761], [1.043, 8.726, 5.964], [5.512, 8.132, 9.484], [2.514, 9.02, 5.404], [9.442, 9.755, 8.09], [0.511, 1.688, 9.29], [4.476, 9.098, 7.308], [3.813, 10.167, 10.206], [7.927, 3.803, 6.342], [3.228, 1.334, 12.144], [8.487, 1.21, 6.539], [9.457, 4.032, 10.437], [2.048, 1.577, 9.731], [0.017, 8.71, 8.714], [8.45, 10.14, 12.216], [3.513, 2.834, 5.748], [3.382, 1.217, 10.558], [9.873, 0.353, 11.862], [0.571, 7.324, 5.303], [4.574, 1.642, 6.121], [4.758, 7.742, 8.142], [4.455, 4.947, 11.436], [10.111, 0.77, 10.313], [6.241, 0.156, 9.535], [7.43, 3.323, 13.585], [0.358, 5.767, 5.742], [10.429, 3.156, 9.507], [0.985, 9.003, 9.988], [5.62, 6.753, 7.204], [9.351, 6.058, 8.268], [1.856, 5.751, 10.115], [8.821, 5.072, 9.388], [4.083, 9.208, 5.727], [4.345, 5.142, 9.82], [1.162, 5.721, 11.614], [9.804, 0.37, 6.961], [9.637, 7.418, 9.107], [4.896, 7.964, 5.002], [0.142, 5.61, 7.363], [4.504, 1.344, 7.726], [6.293, 1.203, 12.679], [1.836, 5.456, 13.142], [0.369, 1.413, 7.666], [4.37, 0.25, 5.303], [2.54, 3.874, 13.366], [9.456, 5.36, 5.007], [2.769, 8.454, 12.144], [3.315, 7.041, 8.308], [1.299, 8.67, 11.54], [7.281, 4.211, 12.191], [8.207, 6.273, 7.154], [3.06, 4.377, 6.062], [7.349, 2.369, 6.75], [4.714, 5.546, 19.774], [9.845, 5.258, 23.941], [6.348, 8.065, 23.997], [8.196, 5.123, 19.891], [1.098, 9.216, 23.566], [9.847, 0.008, 23.942], [8.095, 3.965, 23.57], [1.528, 3.371, 19.697], [1.097, 7.746, 22.175], [1.095, 5.221, 21.983], [2.845, 5.258, 23.937], [3.821, 3.253, 14.169], [6.083, 1.571, 15.288], [2.847, 1.382, 22.467], [0.568, 10.2, 18.412], [8.098, 9.215, 23.57], [6.343, 2.815, 23.998], [6.346, 1.379, 22.472], [1.096, 3.966, 23.565], [8.094, 2.494, 22.184], [4.502, 6.38, 12.204], [2.847, 6.632, 22.467], [6.927, 7.836, 18.708], [4.605, 10.471, 21.984], [2.892, 6.223, 20.342], [2.847, 8.068, 23.992], [4.602, 5.222, 21.985], [4.597, 3.965, 23.567], [8.105, 6.191, 18.167], [8.782, 2.072, 15.26], [1.032, 8.439, 17.89], [8.097, 7.745, 22.181], [6.544, 6.591, 20.312], [6.494, 3.241, 17.335], [8.096, 5.218, 21.987], [0.108, 3.061, 15.624], [1.096, 5.198, 19.956], [3.949, 8.012, 16.74], [4.599, 7.746, 22.179], [9.844, 1.379, 22.47], [4.684, 0.938, 18.283], [3.061, 8.828, 18.552], [1.093, 6.386, 18.315], [6.509, 1.341, 20.324], [8.096, 10.469, 21.987], [4.561, 1.4, 13.594], [6.346, 5.256, 23.944], [7.573, 0.56, 17.916], [9.092, 7.457, 14.172], [9.951, 7.525, 16.775], [1.095, 10.471, 21.983], [7.312, 3.621, 15.634], [9.85, 8.067, 23.993], [4.137, 10.178, 19.641], [4.6, 9.216, 23.568], [1.094, 2.494, 22.176], [0.988, 1.553, 19.115], [6.013, 9.363, 19.603], [2.014, 8.275, 16.214], [2.7, 0.99, 20.205], [6.348, 6.629, 22.471], [4.597, 2.496, 22.178], [9.846, 6.63, 22.469], [6.347, 0.006, 23.946], [2.848, 0.008, 23.936], [4.098, 3.966, 18.883], [2.844, 2.818, 23.991], [8.536, 8.947, 19.432], [5.553, 2.646, 18.886], [7.72, 10.151, 14.882], [9.847, 2.817, 23.994], [6.45, 4.119, 19.992], [4.002, 7.351, 14.826], [9.989, 5.708, 17.314], [0.554, 7.238, 11.902], [9.607, 1.254, 20.135], [9.827, 4.43, 18.842], [9.833, 6.301, 20.46], [5.027, 6.886, 18.117], [0.567, 9.858, 12.364], [4.976, 9.639, 16.454], [7.736, 5.709, 12.26], [6.59, 0.063, 16.366], [7.568, 7.378, 15.147], [4.27, 9.945, 13.898], [9.033, 4.253, 16.347], [10.422, 4.71, 11.549], [7.188, 8.471, 16.755], [5.726, 4.035, 11.782], [0.834, 7.049, 14.6], [8.028, 0.176, 19.806], [7.919, 1.164, 13.617], [7.83, 7.848, 12.042], [0.698, 5.11, 15.937], [4.432, 8.17, 13.156], [0.812, 2.198, 17.192], [6.378, 7.902, 13.877]]}, "structure_after_r2SCAN": {"cell_angstrom": [10.5, 10.5, 29.0], "elements": "Si Si Si O O O O O Si O O O O O O O O O Si O Si O O O Si O O O O O Si O Si O O Si Si O Si Si Si O O O Si O O O Si O O Si O Si Si O O O O O O O O Si O O O Si Si O Si Si Hf O O Hf Hf O Hf O O O O O O Hf O Hf O Hf Hf O O Hf Hf O O O O Hf O O Hf O O O O Hf Hf Hf O Hf O O O O O Hf O O O O O Hf O Hf Hf O Hf O O O Hf O Hf O O O O O Hf O O O O Nb O O O O O O O O Nb Nb O O O O O Ca Nb Nb Ca O Nb O O", "tags": "1010001100100101101101001010101101011000111101100110110100011001010110001221222122211212222212121222111211211122111121211121212211112222212111211111111111111111111111111", "positions_angstrom": [[5.3, 9.544, 10.282], [5.356, 6.507, 5.622], [5.589, 1.527, 8.922], [4.18, 5.397, 5.461], [1.628, 4.806, 5.389], [1.114, 8.47, 7.556], [4.65, 2.153, 10.081], [1.26, 3.156, 14.048], [8.049, 5.33, 5.834], [6.78, 2.412, 8.286], [9.652, 1.641, 12.842], [6.089, 2.103, 5.77], [2.906, 4.525, 7.685], [3.096, 4.045, 11.807], [0.042, 10.028, 5.757], [8.21, 3.332, 11.116], [7.73, 5.826, 15.546], [6.75, 5.894, 5.028], [3.043, 5.57, 8.954], [5.678, 9.054, 11.763], [1.043, 8.726, 5.964], [5.503, 8.131, 9.49], [2.514, 9.02, 5.404], [9.442, 9.755, 8.09], [0.524, 1.712, 9.277], [4.476, 9.098, 7.308], [3.803, 10.176, 10.168], [7.927, 3.803, 6.342], [3.192, 1.342, 12.108], [8.487, 1.21, 6.539], [9.475, 4.053, 10.437], [2.068, 1.6, 9.682], [0.017, 8.71, 8.714], [8.44, 10.183, 12.148], [3.513, 2.834, 5.748], [3.381, 1.224, 10.523], [9.876, 0.384, 11.841], [0.571, 7.324, 5.303], [4.574, 1.642, 6.121], [4.758, 7.742, 8.142], [4.432, 4.98, 11.447], [10.126, 0.793, 10.294], [6.237, 0.15, 9.528], [7.43, 3.456, 13.547], [0.358, 5.767, 5.742], [10.469, 3.185, 9.524], [0.975, 9.008, 9.991], [5.62, 6.753, 7.204], [9.351, 6.058, 8.268], [1.851, 5.762, 10.095], [8.822, 5.059, 9.368], [4.083, 9.208, 5.727], [4.343, 5.175, 9.831], [1.191, 5.74, 11.608], [9.804, 0.37, 6.961], [9.636, 7.419, 9.101], [4.896, 7.964, 5.002], [0.142, 5.61, 7.363], [4.504, 1.344, 7.726], [6.293, 1.296, 12.553], [1.83, 5.486, 13.156], [0.369, 1.413, 7.666], [4.37, 0.25, 5.303], [2.518, 3.912, 13.375], [9.456, 5.36, 5.007], [2.806, 8.554, 12.142], [3.315, 7.041, 8.308], [1.322, 8.71, 11.546], [7.272, 4.26, 12.12], [8.207, 6.273, 7.154], [3.06, 4.377, 6.062], [7.349, 2.369, 6.75], [4.113, 5.787, 19.688], [9.231, 5.516, 23.876], [5.734, 8.322, 23.931], [7.598, 5.387, 19.855], [0.484, 9.474, 23.5], [9.233, 0.265, 23.877], [7.482, 4.223, 23.505], [0.837, 3.593, 19.594], [0.483, 8.004, 22.11], [0.481, 5.479, 21.918], [2.231, 5.516, 23.871], [3.826, 3.302, 14.133], [6.086, 1.647, 15.127], [2.233, 1.64, 22.401], [-0.09, 10.36, 18.261], [7.485, 9.472, 23.504], [5.73, 3.073, 23.932], [5.732, 1.636, 22.407], [0.482, 4.224, 23.499], [7.48, 2.752, 22.118], [4.465, 6.396, 12.252], [2.233, 6.89, 22.401], [6.373, 8.094, 18.674], [3.991, 10.729, 21.919], [2.279, 6.457, 20.231], [2.234, 8.326, 23.927], [3.988, 5.48, 21.92], [3.983, 4.223, 23.502], [7.555, 6.474, 18.156], [8.679, 2.056, 15.162], [0.504, 8.628, 17.746], [7.483, 8.003, 22.115], [5.932, 6.856, 20.253], [5.923, 3.589, 17.005], [7.482, 5.476, 21.921], [-0.05, 3.104, 15.59], [0.467, 5.448, 19.871], [3.514, 8.344, 16.703], [3.985, 8.004, 22.113], [9.23, 1.637, 22.404], [3.971, 1.313, 18.294], [2.506, 9.119, 18.464], [0.341, 6.589, 18.173], [5.927, 1.634, 20.208], [7.482, 10.727, 21.922], [4.573, 1.47, 13.507], [5.732, 5.514, 23.878], [7.055, 0.847, 17.826], [9.06, 7.816, 13.861], [9.411, 7.694, 16.501], [0.481, 10.729, 21.917], [7.221, 3.642, 15.563], [9.236, 8.325, 23.928], [3.578, 10.479, 19.593], [3.986, 9.474, 23.502], [0.48, 2.752, 22.11], [0.476, 1.715, 19.072], [5.463, 9.656, 19.543], [1.589, 8.428, 16.113], [2.077, 1.18, 20.197], [5.734, 6.887, 22.405], [3.983, 2.754, 22.112], [9.232, 6.888, 22.403], [5.733, 0.264, 23.88], [2.234, 0.266, 23.87], [3.559, 4.24, 18.712], [2.231, 3.076, 23.925], [7.96, 9.218, 19.383], [5.061, 2.969, 18.626], [7.618, 10.111, 14.786], [9.233, 3.075, 23.929], [5.858, 4.372, 19.863], [3.778, 7.549, 14.857], [9.278, 5.744, 17.156], [0.616, 7.265, 11.902], [9.027, 1.483, 20.069], [9.18, 4.675, 18.842], [9.234, 6.572, 20.404], [4.49, 7.168, 18.052], [0.568, 9.895, 12.355], [4.629, 9.965, 16.57], [7.727, 5.759, 12.12], [6.36, 0.084, 16.259], [7.775, 7.695, 15.117], [4.398, 10.019, 13.91], [8.793, 3.865, 16.703], [10.429, 4.75, 11.549], [6.845, 8.678, 16.719], [5.704, 4.061, 11.767], [0.638, 7.059, 14.519], [7.44, 0.436, 19.786], [7.877, 1.154, 13.554], [7.722, 7.895, 11.936], [0.101, 5.199, 15.811], [4.424, 8.198, 13.203], [0.684, 2.27, 17.133], [6.32, 7.799, 13.959]]}, "run_times": ["melt and quench of 2 cells with the learned potential PET-MAD, 64 runs (169 atoms): 3,051 to 6,367 s each on 4 vCPUs (AMD EPYC).", "r²SCAN relaxation, 128 runs (169 atoms): 98 to 828 s each on 16 vCPUs (AMD EPYC, Intel Xeon).", "HSE06 single point, 3 runs (169 atoms): 492 to 898 s each on 16 vCPUs (AMD EPYC, Intel Xeon)."]}